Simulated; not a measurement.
{"what": "The least recoil energy that knocks O off a surface, as in sputtering and in the ion step of plasma atomic layer etching", "surface": "bare W(110), then modified (added O: 18 in the cell, or 21.2 per nm²)", "kick": "It's given to the O atom, along the outward normal.", "series": "Other records change the material, its ending, the modifier, its coverage, the kicked atoms or the angle.", "method": "Born–Oppenheimer molecular dynamics in plane-wave PAW DFT, with r²SCAN in VASP, a cutoff of 400 eV and no dipole correction. It has a shifted 2×2 mesh, Gaussian smearing of 0.2 eV, whose free energy it follows, and the PAW files O and W.", "search": "The kicked atoms are given one common velocity, and the rest start still, at 0 K. Velocity Verlet moves them on VASP's forces, with no thermostat and a time step that keeps each move under about 0.1 Å. As bonds stretch, the electrons are solved again from spin-polarised starts, and a lower state is taken. A trial near the threshold then goes back to about where that state became the lower. The energy that it still gains is added to the outward motion of the kicked atoms and their ligands. A trial ends once the leading atom has turned back, or has come clear, with whatever it carries, by 2.5 Å more than the covalent radii's sum and at least 4 Å, or by 0.8 Å less once it's over the whole slab and pulled by under 0.2 eV/Å. One that does neither in 1.6 ps or 700 steps, or that nears the slab's next image, counts as not leaving. One that is clear counts as leaving if it has energy to spare. That is its kinetic energy along the normal, less the binding that remains and the numerical drift of the total energy, of which a hot molecule, or one with atoms that weren't kicked, is charged only its rise's share. The binding comes from the slab and the fragment calculated apart, each neutral and as it stands. Kicks are tried until one that takes it off and one that doesn't lie within 6%. That assumes that a stronger kick never does less, which can fail where the atom runs into others or can take them with it. Where that seemed likely, a weaker kick was tried too.", "limits": "This is one site and one direction, and counts only the first flight. What leaves is taken to be neutral, and the electrons stay in their lowest state that was found. Their total spin is free to change, which a real flight may be too quick for, and would then cost more. There are no vibrations, which would spread the threshold, and no spin–orbit coupling, which would lower it for a heavy open-shell atom. It isn't the ion energy at which sputtering begins, since an ion passes on only part of its energy, and that has to be turned outwards.", "check_against_measurements": "Three thresholds in r²SCAN were checked against electron-beam damage. A threshold's largest part is the energy to free an atom, which was checked by 24 elements' cohesive energies, without zero-point or spin–orbit terms. In r²SCAN those are a mean of 0.36 eV (6%) off, and the differences between elements 0.51 eV (25%), of which 94% have the right sign. The three thresholds meet the marks that were set beforehand, but those differences miss theirs, of 20%, so a comparison between elemental solids is rough. Its bonds to other elements weren't checked.", "slab": "W₆₀O₁₈, over 85 Å². The slab was cut from the bulk crystal, with 5 atomic layers. The lowest 2 are held at the bulk's places. The modified layer is the lowest, in r²SCAN+rVV10 in our DFT code, of those that learned potentials proposed after 19,048 trial structures. A plasma leaves a layer that is less ordered, and often thicker. Its lattice is r²SCAN+rVV10's, from our DFT code. Its free atoms were relaxed in r²SCAN in VASP, to a largest force of 0.03 eV/Å.", "threshold_in_r²SCAN": {"eV": 8.94, "between_eV": [8.701, 9.18], "found": "as the middle of those two kicks, to within 2.7%", "the_O_leaves_just_above_it_as": "O", "ratio_to_the_frozen_removal_energy": 1.12}, "the_kicked_atoms": {"about": "In r²SCAN, before the kick. Bonds are judged by distance, up to 1.25 times the covalent radii's sum, but none is counted between a compound's cations, and only one for an H on a non-metal. Bader's charges scatter by about 0.1 e between like atoms.", "kicked_mass_Da": 16.0, "depth_of_the_O_under_the_highest_atom_Å": 0.0, "bonds_to_the_rest_Å": {"O–W": [1.7]}, "Bader_charges_e": {"the_kicked_O": -0.72, "mean_of_the_atoms_that_hold_it": {"W": 2.57}}}, "frozen_removal_energy": {"about": "The energy to take the kicked atoms far away with every atom frozen, theirs and the slab's, as single points on the r²SCAN structure. The slab and the free atoms are each neutral, and each the lowest that a few starting spins led to. The other methods start from r²SCAN's electronic states, and only rVV10 has long-range dispersion. Nothing relaxes, so it's more than a desorption energy.", "eV": {"r²SCAN": 7.96, "r²SCAN+rVV10": 8.01, "PBEsol": 8.75, "RPBE": 7.81}, "the_methods": "agree that it costs energy", "spread_eV": 0.94, "spread_%_of_r²SCAN's": 11.9, "moments_in_r²SCAN_μB": {"free O": 2, "the slab that is left": 0.06}}, "trials_in_r²SCAN": [{"kick_eV": 8.701, "outcome": "the O turned back", "after_fs": 82, "steps_calculated": 39, "highest_rise_Å": 2.11, "gained_by_changes_of_spin_state_eV": 0.01, "drift_of_the_total_energy_%_of_the_kick": 0.2}, {"kick_eV": 9.18, "outcome": "O leaves", "after_fs": 75, "steps_calculated": 39, "highest_rise_Å": 2.87, "kinetic_energy_along_the_normal_eV": 0.25, "binding_that_remains_eV": 0.1, "spare_eV": 0.14, "gained_by_changes_of_spin_state_eV": 0.01, "drift_of_the_total_energy_%_of_the_kick": 0.1}, {"kick_eV": 11.61, "outcome": "O leaves", "after_fs": 37, "steps_calculated": 33, "highest_rise_Å": 2.86, "kinetic_energy_along_the_normal_eV": 3.11, "binding_that_remains_eV": 0.1, "spare_eV": 2.98, "gained_by_changes_of_spin_state_eV": 0.01, "drift_of_the_total_energy_%_of_the_kick": 0.3}], "the_slowest_flight_that_left": {"about": "In r²SCAN, after the kick of 9.18 eV. The rise, the kinetic energy and the pull are along the normal, for the centre of mass of the kicked atoms with any ligands that hung on them, less any that have broken away. Their moment is that within the PAW spheres, which hold only part of it.", "columns": ["fs", "rise_Å", "kinetic_energy_eV", "the_cell's_potential_energy_eV", "pull_back_eV_per_Å", "moment_μB"], "rows": [[5.41, 0.53, 6.33, 2.78, 7.59, 0.0], [12.45, 1.05, 3.14, 5.57, 4.25, 0.94], [21.87, 1.53, 1.57, 6.84, 2.34, 1.19], [36.22, 2.04, 0.71, 7.62, 1.16, 1.34], [57.03, 2.54, 0.34, 8.07, 0.43, 1.43]], "hardest_pull_eV_per_Å": 7.59, "at_a_rise_of_Å": 0.53, "as_O_comes_clear": {"angle_from_the_normal_deg": 53, "kinetic_energy_of_its_sideways_motion_eV": 0.43, "kinetic_energy_of_the_slab_eV": 0.29, "largest_move_of_an_atom_of_the_slab_Å": 0.34}}, "least_energy_of_a_particle_that_could_give_the_kick": {"about": "By the kinematics of one elastic head-on collision, from the r²SCAN threshold. They hold only for one direct hit from behind the atom, as by an electron that has crossed a thin foil, and aren't thresholds for a plasma's ions.", "an_ion_eV": {"He": 14.0, "Ne": 9.06, "Ar": 10.9, "Kr": 16.6, "Xe": 23.1}, "an_electron_keV": 61.5}, "tests_of_the_method": {"The frozen removal energy in r²SCAN on a shifted 4×4 mesh": {"eV": 8.09, "difference_eV": 0.13, "difference_%": 1.6}}, "structure": {"about": "In Å, with atoms counted from 0.", "cell": [[10.485, 0.0, 0.0], [-3.813, 8.088, 0.0], [0.0, 0.0, 26.8]], "symbols": ["W", "W", "W", "W", "W", "W", "W", "W", "W", "W", "W", "W", "W", "W", "W", "W", "W", "W", "W", "W", "W", "W", "W", "W", "W", "W", "W", "W", "W", "W", "W", "W", "W", "W", "W", "W", "W", "W", "W", "W", "W", "W", "W", "W", "W", "W", "W", "W", "W", "W", "W", "W", "W", "W", "W", "W", "W", "W", "W", "W", "O", "O", "O", "O", "O", "O", "O", "O", "O", "O", "O", "O", "O", "O", "O", "O", "O", "O"], "positions": [[-0.477, 4.718, 2.0], [0.0, 7.414, 2.0], [1.43, 0.674, 2.0], [1.906, 3.37, 2.0], [2.383, 6.066, 2.0], [4.289, 2.022, 2.0], [4.766, 4.718, 2.0], [5.242, 7.414, 2.0], [6.672, 0.674, 2.0], [7.149, 3.37, 2.0], [-2.86, 6.066, 2.0], [-0.953, 2.022, 2.0], [0.953, 5.392, 4.235], [5.242, 0.0, 4.235], [2.86, 1.348, 4.235], [3.336, 4.044, 4.235], [3.813, 6.74, 4.235], [5.719, 2.696, 4.235], [6.196, 5.392, 4.235], [0.0, 0.0, 4.235], [8.102, 1.348, 4.235], [-1.906, 4.044, 4.235], [-1.43, 6.74, 4.235], [0.477, 2.696, 4.235], [2.392, 6.064, 6.479], [6.683, 0.674, 6.454], [4.277, 2.046, 6.465], [4.761, 4.705, 6.512], [5.235, 7.389, 6.492], [7.152, 3.364, 6.462], [-2.863, 6.052, 6.455], [1.423, 0.666, 6.46], [-0.943, 2.008, 6.47], [-0.463, 4.702, 6.475], [-0.006, 7.427, 6.42], [1.925, 3.363, 6.492], [3.843, 6.668, 8.777], [8.131, 1.314, 8.683], [5.752, 2.67, 8.721], [6.209, 5.353, 8.736], [0.029, -0.057, 8.691], [-1.876, 3.993, 8.704], [-1.402, 6.689, 8.664], [2.874, 1.259, 8.681], [0.525, 2.63, 8.766], [0.904, 5.446, 8.613], [5.234, 0.066, 8.613], [3.338, 3.968, 8.845], [5.411, 7.292, 10.962], [-0.937, 1.797, 10.902], [7.194, 3.227, 10.985], [-2.665, 5.947, 10.926], [1.528, 0.497, 10.867], [-0.429, 4.465, 10.95], [0.063, 7.152, 10.927], [4.33, 1.821, 10.937], [1.358, 2.524, 13.464], [2.615, 5.886, 13.181], [6.864, 0.532, 10.897], [5.089, 4.696, 11.098], [5.574, 3.036, 12.184], [-1.506, 7.178, 12.138], [-1.207, 9.802, 12.361], [-0.104, 0.48, 12.167], [6.232, 5.947, 12.203], [-2.625, 1.754, 12.157], [4.093, 4.926, 13.064], [5.882, -1.215, 10.085], [3.472, 3.637, 10.875], [1.368, 4.064, 9.99], [2.497, 6.666, 14.684], [3.659, 7.221, 12.197], [1.9, 4.112, 14.035], [1.27, 8.427, 12.004], [0.904, 5.695, 12.159], [-2.059, 4.492, 12.149], [-0.071, 3.014, 12.371], [0.955, 1.588, 14.827]], "held_atoms": [0, 1, 2, 3, 4, 5, 6, 7, 8, 9, 10, 11, 12, 13, 14, 15, 16, 17, 18, 19, 20, 21, 22, 23], "kicked_atoms": [77], "direction_of_the_kick": [0, 0, 1], "moves_of_over_0.2_Å_by_the_end_of_the_trial_at_9.18_eV": {"W 56": [-0.06, -0.08, 0.28], "O 62": [-0.26, -0.13, 0.15], "O 72": [-0.25, 0.0, 0.23], "O 77": [0.68, 1.45, 2.87]}}, "run_times": ["r²SCAN relaxation in VASP (78 atoms): 1,672 s on 32 vCPUs (AMD EPYC).", "single point in VASP (r²SCAN), 6 runs (77 to 78 atoms): 901 to 6,066 s each on 32 vCPUs (AMD EPYC, Intel Xeon).", "single points of a free atom or molecule in VASP, in several spin states (r²SCAN) (1 atoms): 37 s on 16 vCPUs (AMD EPYC).", "a leg of a r²SCAN trajectory in VASP, 8 runs (78 atoms): 2,683 to 13,038 s each on 32 vCPUs (AMD EPYC, Intel Xeon).", "single points in VASP (r²SCAN, r²SCAN+rVV10, PBEsol, RPBE), 2 runs (77 to 78 atoms): 700 to 2,603 s each on 32 vCPUs (AMD EPYC).", "single points of a free atom or molecule in VASP, in several spin states (r²SCAN, r²SCAN+rVV10, PBEsol, RPBE) (1 atoms): 45 s on 16 vCPUs (AMD EPYC).", "r²SCAN single point in VASP, with Bader's charges by critic2 (78 atoms): 501 s on 32 vCPUs (AMD EPYC)."]}